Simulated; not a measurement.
{"material": "amorphous Ge₀.₆Mg₀.₄O₁.₃₇N₀.₁₅ on GaN", "family": "amorphous insulators on GaN and silicon carbide", "design": {"channel": "GaN", "host": "Ge", "guest": "Mg", "share": 0.4, "nitrogen": 0.1}, "what": "one periodic stack of amorphous Ge₀.₆Mg₀.₄O₁.₃₇N₀.₁₅ and GaN(0001), with two interfaces", "formula": "Ga120Mg20Ge30H18N128O77", "method": "Quenched from the melt with the learned potential PET-MAD, and partly relaxed in r²SCAN with the channel's inner planes held. The barriers use this stack's line-up, HSE06 edges for the channel, and dielectric-dependent PBE0 edges for the vibrating glass. The channel is two mirrored halves, whose backs are capped with hydrogen and face each other across a gap.", "check_against_measurements": {"summary": "Barriers for holes were compared with 18 photoemission values from three groups, mostly of simple oxides on GaN. A change of insulator within one group's values was 0.63 eV off, against 1.03 eV for predicting no change, but among the metal oxides alone it was hardly better than predicting no change. Barriers for electrons failed the same check (1.6 eV off, no better than no change), and oxynitrides, the interface's own dipole and the other properties are unchecked.", "properties": {"barrier for holes": {"bar": "missed, with an error in a change of 0.63 eV, where 0.5 was allowed and predicting no change gives 1.03", "least_change_taken_as_resolved": "0.65 eV"}}, "failed": {"barrier for electrons": "an error in a change of 1.63 eV, against a bar of 0.50 and 1.60 for predicting no change"}}, "known_limit": "Against 12 measured cases on GaN and SiC, ten of this method's conduction edges were within about 0.8 eV, as often high as low. MgO's was about 3 eV too low, and that of an oxide of Al and Ti 1.5 eV too high. So a change in the barrier for electrons between insulators was no better than predicting none.", "caveats": ["By our own rule, a cell is partly crystallised if its cations' strongest Bragg peak is over half a perfect crystal's. Glassy ones have 0.15 to 0.4 of it, and some lie between.", "The hybrid's gaps of these glasses can miss those of real films by about 2 eV either way. Silica's is 9.9 eV against a measured 8.9 (Afanas'ev and Stesmans, 2000), and MgO's barriers on GaN are 2.3 eV for holes and 0.1 for electrons, against a measured 1.2 and 2.8 (Supardan and colleagues, 2019)."], "quench_ps": 13.8, "partly_crystallised": false, "strongest_bragg_peak_of_the_cations": 0.198, "barriers_ev": {"electrons": 0.715, "holes": 1.629}, "r2scan_gap_at_one_k_point_ev": 1.792, "largest_force_left_ev_angstrom": 0.094, "structure_from_learned_potential": {"lattice_angstrom": [[9.567, 5.524, 0.0], [-9.567, 5.524, 0.0], [0.0, 0.0, 48.395]], "sites_fractional": [["Ga", 0.003, 0.5014, 0.5805], ["Ga", 0.1628, 0.8333, 0.5807], ["Ga", 0.9934, 0.9984, 0.5804], ["Ga", 0.1629, 0.3343, 0.5772], ["Ga", 0.3339, 0.6716, 0.5821], ["Ga", 0.3287, 0.166, 0.5787], ["Ga", 0.4939, 0.4998, 0.5778], ["Ga", 0.6636, 0.8332, 0.5815], ["Ga", 0.4972, 0.9994, 0.5793], ["Ga", 0.6663, 0.3369, 0.5765], ["Ga", 0.8281, 0.6646, 0.5812], ["Ga", 0.8299, 0.1675, 0.5805], ["N", 0.1673, 0.6696, 0.5667], ["N", 0.331, 0.0008, 0.5669], ["N", 0.1622, 0.1651, 0.5658], ["N", 0.33, 0.5042, 0.5659], ["N", 0.4997, 0.8351, 0.5667], ["N", 0.4966, 0.3332, 0.5661], ["N", 0.6635, 0.6661, 0.567], ["N", 0.8281, 1.0, 0.5669], ["N", 0.6632, 0.1678, 0.566], ["N", 0.8353, 0.503, 0.5668], ["N", 0.9939, 0.8302, 0.5672], ["N", 0.9954, 0.3321, 0.566], ["Ga", 0.1674, 0.6672, 0.5268], ["Ga", 0.3329, 0.9995, 0.5263], ["Ga", 0.1655, 0.1658, 0.5259], ["Ga", 0.3328, 0.5016, 0.5259], ["Ga", 0.5, 0.8329, 0.5266], ["Ga", 0.4991, 0.333, 0.5256], ["Ga", 0.6671, 0.6676, 0.5265], ["Ga", 0.8325, 0.9998, 0.5267], ["Ga", 0.6665, 0.166, 0.5259], ["Ga", 0.8351, 0.5017, 0.5262], ["Ga", 0.9993, 0.8328, 0.5268], ["Ga", 0.9988, 0.3331, 0.526], ["N", 0.0, 0.5, 0.5129], ["N", 0.1667, 0.8333, 0.5129], ["N", 0.0, 0.0, 0.5129], ["N", 0.1667, 0.3333, 0.5129], ["N", 0.3333, 0.6667, 0.5129], ["N", 0.3333, 0.1667, 0.5129], ["N", 0.5, 0.5, 0.5129], ["N", 0.6667, 0.8333, 0.5129], ["N", 0.5, 0.0, 0.5129], ["N", 0.6667, 0.3333, 0.5129], ["N", 0.8333, 0.6667, 0.5129], ["N", 0.8333, 0.1667, 0.5129], ["Ga", 0.0, 0.5, 0.4724], ["Ga", 0.1667, 0.8333, 0.4724], ["Ga", 0.0, 0.0, 0.4724], ["Ga", 0.1667, 0.3333, 0.4724], ["Ga", 0.3333, 0.6667, 0.4724], ["Ga", 0.3333, 0.1667, 0.4724], ["Ga", 0.5, 0.5, 0.4724], ["Ga", 0.6667, 0.8333, 0.4724], ["Ga", 0.5, 0.0, 0.4724], ["Ga", 0.6667, 0.3333, 0.4724], ["Ga", 0.8333, 0.6667, 0.4724], ["Ga", 0.8333, 0.1667, 0.4724], ["N", 0.1667, 0.6667, 0.4592], ["N", 0.3333, 1.0, 0.4592], ["N", 0.1667, 0.1667, 0.4592], ["N", 0.3333, 0.5, 0.4592], ["N", 0.5, 0.8333, 0.4592], ["N", 0.5, 0.3333, 0.4592], ["N", 0.6667, 0.6667, 0.4592], ["N", 0.8333, 1.0, 0.4592], ["N", 0.6667, 0.1667, 0.4592], ["N", 0.8333, 0.5, 0.4592], ["N", 0.0, 0.8333, 0.4592], ["N", 1.0, 0.3333, 0.4592], ["Ga", 0.1667, 0.6667, 0.4188], ["Ga", 0.3333, 1.0, 0.4188], ["Ga", 0.1667, 0.1667, 0.4188], ["Ga", 0.3333, 0.5, 0.4188], ["Ga", 0.5, 0.8333, 0.4188], ["Ga", 0.5, 0.3333, 0.4188], ["Ga", 0.6667, 0.6667, 0.4188], ["Ga", 0.8333, 1.0, 0.4188], ["Ga", 0.6667, 0.1667, 0.4188], ["Ga", 0.8333, 0.5, 0.4188], ["Ga", 0.0, 0.8333, 0.4188], ["Ga", 1.0, 0.3333, 0.4188], ["N", 0.0, 0.5, 0.4055], ["N", 0.1667, 0.8333, 0.4055], ["N", 0.0, 0.0, 0.4055], ["N", 0.1667, 0.3333, 0.4055], ["N", 0.3333, 0.6667, 0.4055], ["N", 0.3333, 0.1667, 0.4055], ["N", 0.5, 0.5, 0.4055], ["N", 0.6667, 0.8333, 0.4055], ["N", 0.5, 0.0, 0.4055], ["N", 0.6667, 0.3333, 0.4055], ["N", 0.8333, 0.6667, 0.4055], ["N", 0.8333, 0.1667, 0.4055], ["Ga", 0.0, 0.5, 0.3651], ["Ga", 0.1667, 0.8333, 0.3651], ["Ga", 0.0, 0.0, 0.3651], ["Ga", 0.1667, 0.3333, 0.3651], ["Ga", 0.3333, 0.6667, 0.3651], ["Ga", 0.3333, 0.1667, 0.3651], ["Ga", 0.5, 0.5, 0.3651], ["Ga", 0.6667, 0.8333, 0.3651], ["Ga", 0.5, 0.0, 0.3651], ["Ga", 0.6667, 0.3333, 0.3651], ["Ga", 0.8333, 0.6667, 0.3651], ["Ga", 0.8333, 0.1667, 0.3651], ["N", 0.1667, 0.6667, 0.3519], ["N", 0.3333, 1.0, 0.3519], ["N", 0.1667, 0.1667, 0.3519], ["N", 0.3333, 0.5, 0.3519], ["N", 0.5, 0.8333, 0.3519], ["N", 0.5, 0.3333, 0.3519], ["N", 0.6667, 0.6667, 0.3519], ["N", 0.8333, 1.0, 0.3519], ["N", 0.6667, 0.1667, 0.3519], ["N", 0.8333, 0.5, 0.3519], ["N", 0.0, 0.8333, 0.3519], ["N", 1.0, 0.3333, 0.3519], ["H", 0.3333, 1.0, 0.3308], ["H", 0.1667, 0.1667, 0.3308], ["H", 0.3333, 0.5, 0.3308], ["H", 0.5, 0.8333, 0.3308], ["H", 0.6667, 0.6667, 0.3308], ["H", 0.6667, 0.1667, 0.3308], ["H", 0.8333, 0.5, 0.3308], ["H", 0.0, 0.8333, 0.3308], ["H", 1.0, 0.3333, 0.3308], ["Ga", 0.0171, 0.5103, 0.9948], ["Ga", 0.1766, 0.8435, 0.0008], ["Ga", 0.0038, 0.0009, 0.9998], ["Ga", 0.1667, 0.3353, 0.0009], ["Ga", 0.3398, 0.67, 0.0013], ["Ga", 0.3429, 0.1879, 0.0001], ["Ga", 0.4904, 0.4896, 0.9995], ["Ga", 0.6705, 0.8381, 0.9989], ["Ga", 0.5046, 0.0026, 0.9974], ["Ga", 0.6773, 0.3371, 0.0071], ["Ga", 0.8372, 0.6725, 0.9993], ["Ga", 0.8441, 0.1751, 0.0016], ["N", 0.1739, 0.6739, 0.0134], ["N", 0.3452, 0.017, 0.0114], ["N", 0.1697, 0.1688, 0.0133], ["N", 0.3343, 0.4991, 0.0146], ["N", 0.5058, 0.8403, 0.0132], ["N", 0.5132, 0.3399, 0.0154], ["N", 0.6621, 0.6636, 0.0108], ["N", 0.839, 0.0039, 0.0137], ["N", 0.6696, 0.1666, 0.0136], ["N", 0.8453, 0.5064, 0.0109], ["N", 0.0046, 0.835, 0.0138], ["N", 0.0052, 0.3445, 0.0134], ["Ga", 0.1671, 0.6668, 0.0532], ["Ga", 0.3357, 0.0027, 0.0528], ["Ga", 0.1664, 0.1665, 0.0536], ["Ga", 0.3334, 0.4998, 0.0541], ["Ga", 0.501, 0.8344, 0.0533], ["Ga", 0.5002, 0.334, 0.0552], ["Ga", 0.6654, 0.6662, 0.0525], ["Ga", 0.8343, 0.0001, 0.0536], ["Ga", 0.6662, 0.1642, 0.0542], ["Ga", 0.8382, 0.5034, 0.0533], ["Ga", 0.0011, 0.8341, 0.0536], ["Ga", 0.0012, 0.336, 0.0534], ["N", 0.0, 0.5, 0.0669], ["N", 0.1667, 0.8333, 0.0669], ["N", 0.0, 0.0, 0.0669], ["N", 0.1667, 0.3333, 0.0669], ["N", 0.3333, 0.6667, 0.0669], ["N", 0.3333, 0.1667, 0.0669], ["N", 0.5, 0.5, 0.0669], ["N", 0.6667, 0.8333, 0.0669], ["N", 0.5, 0.0, 0.0669], ["N", 0.6667, 0.3333, 0.0669], ["N", 0.8333, 0.6667, 0.0669], ["N", 0.8333, 0.1667, 0.0669], ["Ga", 0.0, 0.5, 0.1073], ["Ga", 0.1667, 0.8333, 0.1073], ["Ga", 0.0, 0.0, 0.1073], ["Ga", 0.1667, 0.3333, 0.1073], ["Ga", 0.3333, 0.6667, 0.1073], ["Ga", 0.3333, 0.1667, 0.1073], ["Ga", 0.5, 0.5, 0.1073], ["Ga", 0.6667, 0.8333, 0.1073], ["Ga", 0.5, 0.0, 0.1073], ["Ga", 0.6667, 0.3333, 0.1073], ["Ga", 0.8333, 0.6667, 0.1073], ["Ga", 0.8333, 0.1667, 0.1073], ["N", 0.1667, 0.6667, 0.1206], ["N", 0.3333, 1.0, 0.1206], ["N", 0.1667, 0.1667, 0.1206], ["N", 0.3333, 0.5, 0.1206], ["N", 0.5, 0.8333, 0.1206], ["N", 0.5, 0.3333, 0.1206], ["N", 0.6667, 0.6667, 0.1206], ["N", 0.8333, 1.0, 0.1206], ["N", 0.6667, 0.1667, 0.1206], ["N", 0.8333, 0.5, 0.1206], ["N", 0.0, 0.8333, 0.1206], ["N", 1.0, 0.3333, 0.1206], ["Ga", 0.1667, 0.6667, 0.161], ["Ga", 0.3333, 1.0, 0.161], ["Ga", 0.1667, 0.1667, 0.161], ["Ga", 0.3333, 0.5, 0.161], ["Ga", 0.5, 0.8333, 0.161], ["Ga", 0.5, 0.3333, 0.161], ["Ga", 0.6667, 0.6667, 0.161], ["Ga", 0.8333, 1.0, 0.161], ["Ga", 0.6667, 0.1667, 0.161], ["Ga", 0.8333, 0.5, 0.161], ["Ga", 0.0, 0.8333, 0.161], ["Ga", 1.0, 0.3333, 0.161], ["N", 0.0, 0.5, 0.1742], ["N", 0.1667, 0.8333, 0.1742], ["N", 0.0, 0.0, 0.1742], ["N", 0.1667, 0.3333, 0.1742], ["N", 0.3333, 0.6667, 0.1742], ["N", 0.3333, 0.1667, 0.1742], ["N", 0.5, 0.5, 0.1742], ["N", 0.6667, 0.8333, 0.1742], ["N", 0.5, 0.0, 0.1742], ["N", 0.6667, 0.3333, 0.1742], ["N", 0.8333, 0.6667, 0.1742], ["N", 0.8333, 0.1667, 0.1742], ["Ga", 0.0, 0.5, 0.2147], ["Ga", 0.1667, 0.8333, 0.2147], ["Ga", 0.0, 0.0, 0.2147], ["Ga", 0.1667, 0.3333, 0.2147], ["Ga", 0.3333, 0.6667, 0.2147], ["Ga", 0.3333, 0.1667, 0.2147], ["Ga", 0.5, 0.5, 0.2147], ["Ga", 0.6667, 0.8333, 0.2147], ["Ga", 0.5, 0.0, 0.2147], ["Ga", 0.6667, 0.3333, 0.2147], ["Ga", 0.8333, 0.6667, 0.2147], ["Ga", 0.8333, 0.1667, 0.2147], ["N", 0.1667, 0.6667, 0.2279], ["N", 0.3333, 1.0, 0.2279], ["N", 0.1667, 0.1667, 0.2279], ["N", 0.3333, 0.5, 0.2279], ["N", 0.5, 0.8333, 0.2279], ["N", 0.5, 0.3333, 0.2279], ["N", 0.6667, 0.6667, 0.2279], ["N", 0.8333, 1.0, 0.2279], ["N", 0.6667, 0.1667, 0.2279], ["N", 0.8333, 0.5, 0.2279], ["N", 0.0, 0.8333, 0.2279], ["N", 1.0, 0.3333, 0.2279], ["H", 0.3333, 1.0, 0.249], ["H", 0.1667, 0.1667, 0.249], ["H", 0.3333, 0.5, 0.249], ["H", 0.5, 0.8333, 0.249], ["H", 0.6667, 0.6667, 0.249], ["H", 0.6667, 0.1667, 0.249], ["H", 0.8333, 0.5, 0.249], ["H", 0.0, 0.8333, 0.249], ["H", 1.0, 0.3333, 0.249], ["O", 0.8747, 0.3732, 0.8908], ["O", 0.6707, 0.3324, 0.6165], ["O", 0.2083, 0.294, 0.8266], ["O", 0.332, 0.6378, 0.723], ["Ge", 0.3904, 0.216, 0.9011], ["O", 0.6758, 0.1229, 0.7135], ["Mg", 0.0088, 0.5391, 0.6882], ["N", 0.0692, 0.5506, 0.956], ["O", 0.3933, 0.3404, 0.9709], ["O", 0.7744, 0.6231, 0.6195], ["Ge", 0.1473, 0.1794, 0.8556], ["O", 0.889, 0.7448, 0.814], ["N", 0.8768, 0.5194, 0.7885], ["O", 0.9243, 0.8996, 0.7092], ["Ge", 0.6779, 0.8333, 0.8367], ["Mg", 0.5966, 0.6416, 0.6387], ["Ge", 0.1029, 0.0151, 0.7039], ["O", 0.6668, 0.2043, 0.7829], ["Ge", 0.3137, 0.3295, 0.6292], ["O", 0.376, 0.0659, 0.8129], ["O", 0.8496, 0.8659, 0.9135], ["O", 0.2174, 0.8635, 0.9639], ["Ge", 0.5952, 0.2046, 0.6971], ["O", 0.4563, 0.1097, 0.9087], ["N", 0.3286, 0.2026, 0.8644], ["Ge", 0.8417, 0.3408, 0.7796], ["O", 0.1773, 0.9578, 0.7297], ["Ge", 0.2879, 0.0382, 0.8445], ["O", 0.4518, 0.5409, 0.8636], ["O", 0.6076, 0.483, 0.6604], ["O", 0.881, 0.3966, 0.744], ["N", 0.2898, 0.464, 0.9197], ["Ge", 0.271, 0.3236, 0.9428], ["O", 0.1597, 0.9737, 0.6736], ["O", 0.6212, 0.2112, 0.6622], ["O", 0.9243, 0.2584, 0.7945], ["O", 0.8532, 0.6345, 0.8779], ["Mg", 0.4146, 0.4164, 0.8331], ["O", 0.1427, 0.1858, 0.7106], ["O", 0.9849, 0.989, 0.6177], ["O", 0.2543, 0.7243, 0.9211], ["Ge", 0.1162, 0.7231, 0.9416], ["Mg", 0.5021, 0.2336, 0.7918], ["O", 0.0222, 0.184, 0.8751], ["O", 0.163, 0.8411, 0.6184], ["Ge", 0.9273, 0.8411, 0.9427], ["O", 0.5283, 0.8554, 0.8361], ["O", 0.8638, 0.4795, 0.6624], ["O", 0.8311, 0.1928, 0.9644], ["O", 0.6896, 0.1124, 0.8543], ["Ge", 0.3474, 0.0769, 0.7408], ["Mg", 0.1705, 0.682, 0.6324], ["Ge", 0.9874, 0.6519, 0.8145], ["O", 0.1545, 0.7787, 0.8098], ["O", 0.4156, 0.1063, 0.7057], ["O", 0.7063, 0.8822, 0.9619], ["O", 0.9726, 0.5341, 0.8409], ["Ge", 0.2912, 0.6084, 0.6856], ["Mg", 0.1444, 0.9916, 0.6337], ["O", 0.0252, 0.5046, 0.6177], ["O", 0.6521, 0.3713, 0.71], ["O", 0.6546, 0.8196, 0.6195], ["O", 0.3676, 0.7139, 0.7809], ["Mg", 0.5101, 0.8482, 0.6403], ["Ge", 0.5464, 0.7545, 0.7828], ["Ge", 0.5261, 0.9666, 0.8628], ["Ge", 0.2509, 0.5854, 0.7562], ["Ge", 0.6206, 0.9546, 0.6946], ["O", 0.2476, 0.1775, 0.9243], ["O", 0.525, 0.4199, 0.7986], ["Ge", 0.8946, 0.5107, 0.8733], ["O", 0.4644, 0.4771, 0.6163], ["O", 0.4613, 0.6629, 0.6739], ["O", 0.6028, 0.6924, 0.8119], ["O", 0.5601, 0.64, 0.7597], ["O", 0.3952, 0.2289, 0.7579], ["Ge", 0.7484, 0.4816, 0.64], ["O", 0.448, 0.4563, 0.7166], ["O", 0.0029, 0.1793, 0.6609], ["N", 0.0919, 0.9841, 0.8466], ["O", 0.2362, 0.4268, 0.7664], ["O", 0.5228, 0.8799, 0.8939], ["Ge", 0.7126, 0.0356, 0.9502], ["Ge", 0.2391, 0.5704, 0.941], ["Ge", 0.6763, 0.8488, 0.9035], ["O", 0.4114, 0.9824, 0.7576], ["O", 0.5182, 0.0184, 0.6183], ["O", 0.5393, 0.0034, 0.9586], ["Ge", 0.5819, 0.4705, 0.6966], ["O", 0.1286, 0.6418, 0.7551], ["Mg", 0.6072, 0.0268, 0.7517], ["N", 0.8349, 0.9728, 0.8233], ["O", 0.067, 0.0555, 0.7877], ["O", 0.8469, 0.6804, 0.755], ["O", 0.6319, 0.9348, 0.783], ["Mg", 0.4146, 0.9308, 0.9237], ["O", 0.8473, 0.6862, 0.9619], ["O", 0.3048, 0.3219, 0.6651], ["O", 0.355, 0.9419, 0.8618], ["O", 0.71, 0.9461, 0.667], ["O", 0.2011, 0.7031, 0.6755], ["O", 0.3733, 0.6516, 0.9654], ["N", 0.8234, 0.1771, 0.62], ["Mg", 0.1012, 0.2503, 0.7916], ["Mg", 0.0091, 0.3383, 0.6365], ["Mg", 0.4199, 0.4199, 0.7594], ["O", 0.728, 0.8172, 0.8702], ["Mg", 0.331, 0.8809, 0.7932], ["O", 0.1426, 0.3266, 0.9635], ["Ge", 0.976, 0.9438, 0.8143], ["O", 0.9598, 0.6433, 0.7149], ["O", 0.3087, 0.1749, 0.6176], ["O", 0.1712, 0.3394, 0.6158], ["Ge", 0.1426, 0.2847, 0.6816], ["Mg", 0.8532, 0.0196, 0.6389], ["O", 0.0371, 0.7981, 0.9214], ["O", 0.4672, 0.9206, 0.6772], ["Mg", 0.7064, 0.601, 0.7909], ["O", 0.4978, 0.3981, 0.9081], ["Ge", 0.9453, 0.5784, 0.7519], ["Ge", 0.4531, 0.5285, 0.8987], ["Mg", 0.2921, 0.91, 0.6849], ["Mg", 0.7508, 0.0926, 0.8119], ["N", 0.1315, 0.4422, 0.6822], ["Ge", 0.667, 0.1718, 0.6298], ["O", 0.7528, 0.036, 0.9146], ["O", 0.6082, 0.8737, 0.7257], ["Mg", 0.8528, 0.1903, 0.8827], ["O", 0.3459, 0.7027, 0.6194], ["O", 0.5674, 0.6832, 0.9173], ["Ge", 0.8615, 0.7299, 0.72], ["O", 0.6993, 0.6537, 0.7037], ["Mg", 0.5322, 0.6732, 0.7194], ["Mg", 0.9256, 0.8324, 0.8788], ["O", 0.0148, 0.9912, 0.9624]]}, "structure_after_r2scan": {"lattice_angstrom": [[9.567, 5.524, 0.0], [-9.567, 5.524, 0.0], [0.0, 0.0, 48.395]], "sites_fractional": [["Ga", 0.0021, 0.4977, 0.5806], ["Ga", 0.1614, 0.8296, 0.5807], ["Ga", 0.9926, 0.9954, 0.5803], ["Ga", 0.1622, 0.3318, 0.5773], ["Ga", 0.3329, 0.6693, 0.582], ["Ga", 0.3274, 0.1627, 0.5787], ["Ga", 0.4928, 0.4971, 0.5783], ["Ga", 0.662, 0.8295, 0.5814], ["Ga", 0.4965, 0.9978, 0.5791], ["Ga", 0.6652, 0.3346, 0.5768], ["Ga", 0.8266, 0.662, 0.5814], ["Ga", 0.829, 0.1644, 0.5805], ["N", 0.1661, 0.6665, 0.5667], ["N", 0.3297, 0.9979, 0.5669], ["N", 0.1616, 0.1629, 0.5658], ["N", 0.3294, 0.5019, 0.5662], ["N", 0.4987, 0.8332, 0.5667], ["N", 0.4956, 0.3309, 0.5663], ["N", 0.6621, 0.6629, 0.567], ["N", 0.8269, 0.9969, 0.5669], ["N", 0.6628, 0.1662, 0.5661], ["N", 0.8343, 0.5005, 0.5671], ["N", 0.9929, 0.8273, 0.5671], ["N", 0.9948, 0.3292, 0.566], ["Ga", 0.1672, 0.6669, 0.5268], ["Ga", 0.3327, 0.9992, 0.5263], ["Ga", 0.1654, 0.1657, 0.5259], ["Ga", 0.3328, 0.5014, 0.526], ["Ga", 0.4999, 0.8327, 0.5266], ["Ga", 0.499, 0.333, 0.5257], ["Ga", 0.6669, 0.6671, 0.5265], ["Ga", 0.8323, 0.9995, 0.5267], ["Ga", 0.6666, 0.166, 0.5259], ["Ga", 0.835, 0.5016, 0.5264], ["Ga", 0.999, 0.8323, 0.5268], ["Ga", 0.9988, 0.3329, 0.526], ["N", 0.0, 0.5, 0.5129], ["N", 0.1667, 0.8333, 0.5129], ["N", 0.0, 0.0, 0.5129], ["N", 0.1667, 0.3333, 0.5129], ["N", 0.3333, 0.6667, 0.5129], ["N", 0.3333, 0.1667, 0.5129], ["N", 0.5, 0.5, 0.5129], ["N", 0.6667, 0.8333, 0.5129], ["N", 0.5, 0.0, 0.5129], ["N", 0.6667, 0.3333, 0.5129], ["N", 0.8333, 0.6667, 0.5129], ["N", 0.8333, 0.1667, 0.5129], ["Ga", 0.0, 0.5, 0.4724], ["Ga", 0.1667, 0.8333, 0.4724], ["Ga", 0.0, 0.0, 0.4724], ["Ga", 0.1667, 0.3333, 0.4724], ["Ga", 0.3333, 0.6667, 0.4724], ["Ga", 0.3333, 0.1667, 0.4724], ["Ga", 0.5, 0.5, 0.4724], ["Ga", 0.6667, 0.8333, 0.4724], ["Ga", 0.5, 0.0, 0.4724], ["Ga", 0.6667, 0.3333, 0.4724], ["Ga", 0.8333, 0.6667, 0.4724], ["Ga", 0.8333, 0.1667, 0.4724], ["N", 0.1667, 0.6667, 0.4592], ["N", 0.3333, 1.0, 0.4592], ["N", 0.1667, 0.1667, 0.4592], ["N", 0.3333, 0.5, 0.4592], ["N", 0.5, 0.8333, 0.4592], ["N", 0.5, 0.3333, 0.4592], ["N", 0.6667, 0.6667, 0.4592], ["N", 0.8333, 1.0, 0.4592], ["N", 0.6667, 0.1667, 0.4592], ["N", 0.8333, 0.5, 0.4592], ["N", 0.0, 0.8333, 0.4592], ["N", 1.0, 0.3333, 0.4592], ["Ga", 0.1667, 0.6667, 0.4188], ["Ga", 0.3333, 1.0, 0.4188], ["Ga", 0.1667, 0.1667, 0.4188], ["Ga", 0.3333, 0.5, 0.4188], ["Ga", 0.5, 0.8333, 0.4188], ["Ga", 0.5, 0.3333, 0.4188], ["Ga", 0.6667, 0.6667, 0.4188], ["Ga", 0.8333, 1.0, 0.4188], ["Ga", 0.6667, 0.1667, 0.4188], ["Ga", 0.8333, 0.5, 0.4188], ["Ga", 0.0, 0.8333, 0.4188], ["Ga", 1.0, 0.3333, 0.4188], ["N", 0.0, 0.5, 0.4055], ["N", 0.1667, 0.8333, 0.4055], ["N", 0.0, 0.0, 0.4055], ["N", 0.1667, 0.3333, 0.4055], ["N", 0.3333, 0.6667, 0.4055], ["N", 0.3333, 0.1667, 0.4055], ["N", 0.5, 0.5, 0.4055], ["N", 0.6667, 0.8333, 0.4055], ["N", 0.5, 0.0, 0.4055], ["N", 0.6667, 0.3333, 0.4055], ["N", 0.8333, 0.6667, 0.4055], ["N", 0.8333, 0.1667, 0.4055], ["Ga", 0.0, 0.5, 0.3651], ["Ga", 0.1667, 0.8333, 0.3651], ["Ga", 0.0, 0.0, 0.3651], ["Ga", 0.1667, 0.3333, 0.3651], ["Ga", 0.3333, 0.6667, 0.3651], ["Ga", 0.3333, 0.1667, 0.3651], ["Ga", 0.5, 0.5, 0.3651], ["Ga", 0.6667, 0.8333, 0.3651], ["Ga", 0.5, 0.0, 0.3651], ["Ga", 0.6667, 0.3333, 0.3651], ["Ga", 0.8333, 0.6667, 0.3651], ["Ga", 0.8333, 0.1667, 0.3651], ["N", 0.1667, 0.6667, 0.3519], ["N", 0.3333, 1.0, 0.3519], ["N", 0.1667, 0.1667, 0.3519], ["N", 0.3333, 0.5, 0.3519], ["N", 0.5, 0.8333, 0.3519], ["N", 0.5, 0.3333, 0.3519], ["N", 0.6667, 0.6667, 0.3519], ["N", 0.8333, 1.0, 0.3519], ["N", 0.6667, 0.1667, 0.3519], ["N", 0.8333, 0.5, 0.3519], ["N", 0.0, 0.8333, 0.3519], ["N", 1.0, 0.3333, 0.3519], ["H", 0.3333, 1.0, 0.3308], ["H", 0.1667, 0.1667, 0.3308], ["H", 0.3333, 0.5, 0.3308], ["H", 0.5, 0.8333, 0.3308], ["H", 0.6667, 0.6667, 0.3308], ["H", 0.6667, 0.1667, 0.3308], ["H", 0.8333, 0.5, 0.3308], ["H", 0.0, 0.8333, 0.3308], ["H", 1.0, 0.3333, 0.3308], ["Ga", 0.0143, 0.5077, 0.995], ["Ga", 0.1745, 0.8405, 0.0005], ["Ga", 0.0023, 0.9992, 1.0], ["Ga", 0.1649, 0.3326, 0.0009], ["Ga", 0.3378, 0.6678, 0.0009], ["Ga", 0.3406, 0.1849, 0.9996], ["Ga", 0.4883, 0.4872, 0.9993], ["Ga", 0.6689, 0.8354, 0.9992], ["Ga", 0.5031, 1.0, 0.9972], ["Ga", 0.6751, 0.3352, 0.0067], ["Ga", 0.8366, 0.6705, 0.9995], ["Ga", 0.8419, 0.1723, 0.001], ["N", 0.1723, 0.6716, 0.0134], ["N", 0.3434, 0.0142, 0.0112], ["N", 0.1683, 0.1667, 0.0135], ["N", 0.3329, 0.4974, 0.0143], ["N", 0.5038, 0.8376, 0.0131], ["N", 0.5108, 0.3377, 0.0151], ["N", 0.6615, 0.6614, 0.0109], ["N", 0.8375, 0.0021, 0.0138], ["N", 0.6679, 0.1648, 0.0133], ["N", 0.8433, 0.5042, 0.0112], ["N", 0.0038, 0.8339, 0.0139], ["N", 0.0028, 0.3416, 0.0133], ["Ga", 0.167, 0.6667, 0.0532], ["Ga", 0.3354, 0.0024, 0.0526], ["Ga", 0.1663, 0.1662, 0.0536], ["Ga", 0.3331, 0.4998, 0.054], ["Ga", 0.5005, 0.834, 0.0532], ["Ga", 0.4999, 0.3339, 0.055], ["Ga", 0.6652, 0.6659, 0.0525], ["Ga", 0.8341, 0.0, 0.0536], ["Ga", 0.6661, 0.164, 0.054], ["Ga", 0.8378, 0.503, 0.0533], ["Ga", 0.0011, 0.834, 0.0536], ["Ga", 0.0007, 0.3356, 0.0533], ["N", 0.0, 0.5, 0.0669], ["N", 0.1667, 0.8333, 0.0669], ["N", 0.0, 0.0, 0.0669], ["N", 0.1667, 0.3333, 0.0669], ["N", 0.3333, 0.6667, 0.0669], ["N", 0.3333, 0.1667, 0.0669], ["N", 0.5, 0.5, 0.0669], ["N", 0.6667, 0.8333, 0.0669], ["N", 0.5, 0.0, 0.0669], ["N", 0.6667, 0.3333, 0.0669], ["N", 0.8333, 0.6667, 0.0669], ["N", 0.8333, 0.1667, 0.0669], ["Ga", 0.0, 0.5, 0.1073], ["Ga", 0.1667, 0.8333, 0.1073], ["Ga", 0.0, 0.0, 0.1073], ["Ga", 0.1667, 0.3333, 0.1073], ["Ga", 0.3333, 0.6667, 0.1073], ["Ga", 0.3333, 0.1667, 0.1073], ["Ga", 0.5, 0.5, 0.1073], ["Ga", 0.6667, 0.8333, 0.1073], ["Ga", 0.5, 0.0, 0.1073], ["Ga", 0.6667, 0.3333, 0.1073], ["Ga", 0.8333, 0.6667, 0.1073], ["Ga", 0.8333, 0.1667, 0.1073], ["N", 0.1667, 0.6667, 0.1206], ["N", 0.3333, 1.0, 0.1206], ["N", 0.1667, 0.1667, 0.1206], ["N", 0.3333, 0.5, 0.1206], ["N", 0.5, 0.8333, 0.1206], ["N", 0.5, 0.3333, 0.1206], ["N", 0.6667, 0.6667, 0.1206], ["N", 0.8333, 1.0, 0.1206], ["N", 0.6667, 0.1667, 0.1206], ["N", 0.8333, 0.5, 0.1206], ["N", 0.0, 0.8333, 0.1206], ["N", 1.0, 0.3333, 0.1206], ["Ga", 0.1667, 0.6667, 0.161], ["Ga", 0.3333, 1.0, 0.161], ["Ga", 0.1667, 0.1667, 0.161], ["Ga", 0.3333, 0.5, 0.161], ["Ga", 0.5, 0.8333, 0.161], ["Ga", 0.5, 0.3333, 0.161], ["Ga", 0.6667, 0.6667, 0.161], ["Ga", 0.8333, 1.0, 0.161], ["Ga", 0.6667, 0.1667, 0.161], ["Ga", 0.8333, 0.5, 0.161], ["Ga", 0.0, 0.8333, 0.161], ["Ga", 1.0, 0.3333, 0.161], ["N", 0.0, 0.5, 0.1742], ["N", 0.1667, 0.8333, 0.1742], ["N", 0.0, 0.0, 0.1742], ["N", 0.1667, 0.3333, 0.1742], ["N", 0.3333, 0.6667, 0.1742], ["N", 0.3333, 0.1667, 0.1742], ["N", 0.5, 0.5, 0.1742], ["N", 0.6667, 0.8333, 0.1742], ["N", 0.5, 0.0, 0.1742], ["N", 0.6667, 0.3333, 0.1742], ["N", 0.8333, 0.6667, 0.1742], ["N", 0.8333, 0.1667, 0.1742], ["Ga", 0.0, 0.5, 0.2147], ["Ga", 0.1667, 0.8333, 0.2147], ["Ga", 0.0, 0.0, 0.2147], ["Ga", 0.1667, 0.3333, 0.2147], ["Ga", 0.3333, 0.6667, 0.2147], ["Ga", 0.3333, 0.1667, 0.2147], ["Ga", 0.5, 0.5, 0.2147], ["Ga", 0.6667, 0.8333, 0.2147], ["Ga", 0.5, 0.0, 0.2147], ["Ga", 0.6667, 0.3333, 0.2147], ["Ga", 0.8333, 0.6667, 0.2147], ["Ga", 0.8333, 0.1667, 0.2147], ["N", 0.1667, 0.6667, 0.2279], ["N", 0.3333, 1.0, 0.2279], ["N", 0.1667, 0.1667, 0.2279], ["N", 0.3333, 0.5, 0.2279], ["N", 0.5, 0.8333, 0.2279], ["N", 0.5, 0.3333, 0.2279], ["N", 0.6667, 0.6667, 0.2279], ["N", 0.8333, 1.0, 0.2279], ["N", 0.6667, 0.1667, 0.2279], ["N", 0.8333, 0.5, 0.2279], ["N", 0.0, 0.8333, 0.2279], ["N", 1.0, 0.3333, 0.2279], ["H", 0.3333, 1.0, 0.249], ["H", 0.1667, 0.1667, 0.249], ["H", 0.3333, 0.5, 0.249], ["H", 0.5, 0.8333, 0.249], ["H", 0.6667, 0.6667, 0.249], ["H", 0.6667, 0.1667, 0.249], ["H", 0.8333, 0.5, 0.249], ["H", 0.0, 0.8333, 0.249], ["H", 1.0, 0.3333, 0.249], ["O", 0.8652, 0.3477, 0.8923], ["O", 0.6687, 0.3275, 0.6168], ["O", 0.1965, 0.2659, 0.8263], ["O", 0.322, 0.6136, 0.7233], ["Ge", 0.3783, 0.1997, 0.9015], ["O", 0.6703, 0.1029, 0.714], ["Mg", 0.0036, 0.525, 0.6884], ["N", 0.0619, 0.5443, 0.9561], ["O", 0.3869, 0.3336, 0.9705], ["O", 0.7694, 0.6178, 0.6194], ["Ge", 0.1364, 0.1531, 0.8556], ["O", 0.8789, 0.7164, 0.8149], ["N", 0.8703, 0.4926, 0.7888], ["O", 0.918, 0.8813, 0.7111], ["Ge", 0.6687, 0.8068, 0.8374], ["Mg", 0.5843, 0.6347, 0.6405], ["Ge", 0.0948, 0.9975, 0.7043], ["O", 0.6584, 0.1799, 0.7823], ["Ge", 0.3105, 0.3204, 0.6296], ["O", 0.3667, 0.039, 0.8135], ["O", 0.8411, 0.8525, 0.914], ["O", 0.2111, 0.8562, 0.9636], ["Ge", 0.5944, 0.1894, 0.6977], ["O", 0.4457, 0.0966, 0.9103], ["N", 0.3189, 0.1806, 0.8647], ["Ge", 0.8346, 0.3149, 0.7791], ["O", 0.1748, 0.9395, 0.7288], ["Ge", 0.2795, 0.0144, 0.8453], ["O", 0.4414, 0.5209, 0.8635], ["O", 0.6013, 0.4715, 0.6607], ["O", 0.8776, 0.3751, 0.7438], ["N", 0.281, 0.4544, 0.9197], ["Ge", 0.262, 0.3135, 0.9426], ["O", 0.1512, 0.9572, 0.6738], ["O", 0.6265, 0.2042, 0.6629], ["O", 0.9155, 0.2293, 0.7935], ["O", 0.8488, 0.6127, 0.8808], ["Mg", 0.4027, 0.3905, 0.8336], ["O", 0.134, 0.1683, 0.7109], ["O", 0.9815, 0.9809, 0.6174], ["O", 0.2431, 0.7136, 0.9205], ["Ge", 0.1075, 0.7159, 0.9412], ["Mg", 0.4942, 0.2091, 0.7926], ["O", 0.0126, 0.1584, 0.8753], ["O", 0.1597, 0.833, 0.6184], ["Ge", 0.9265, 0.8392, 0.9429], ["O", 0.5198, 0.8302, 0.8367], ["O", 0.8642, 0.4817, 0.662], ["O", 0.8271, 0.1822, 0.9638], ["O", 0.6815, 0.0891, 0.8542], ["Ge", 0.3433, 0.0586, 0.7409], ["Mg", 0.167, 0.6739, 0.6328], ["Ge", 0.9767, 0.6232, 0.8153], ["O", 0.1447, 0.7507, 0.8117], ["O", 0.414, 0.094, 0.7059], ["O", 0.702, 0.8722, 0.9621], ["O", 0.9522, 0.5023, 0.8419], ["Ge", 0.2845, 0.5915, 0.6858], ["Mg", 0.1398, 0.9825, 0.634], ["O", 0.0261, 0.496, 0.6177], ["O", 0.6536, 0.3575, 0.7104], ["O", 0.6493, 0.8126, 0.6193], ["O", 0.3599, 0.6919, 0.781], ["Mg", 0.5072, 0.8483, 0.6393], ["Ge", 0.5375, 0.73, 0.7835], ["Ge", 0.5181, 0.9434, 0.8627], ["Ge", 0.2423, 0.5621, 0.7566], ["Ge", 0.6121, 0.9347, 0.6946], ["O", 0.2345, 0.1656, 0.9243], ["O", 0.5164, 0.3951, 0.7995], ["Ge", 0.8853, 0.4862, 0.875], ["O", 0.4599, 0.4705, 0.6168], ["O", 0.4554, 0.6454, 0.6748], ["O", 0.5927, 0.6667, 0.8125], ["O", 0.5505, 0.6165, 0.7601], ["O", 0.3878, 0.2072, 0.7589], ["Ge", 0.7443, 0.4778, 0.6402], ["O", 0.4432, 0.4349, 0.7169], ["O", 0.9969, 0.1629, 0.6609], ["N", 0.0842, 0.9588, 0.847], ["O", 0.2278, 0.4034, 0.7666], ["O", 0.5141, 0.8588, 0.8943], ["Ge", 0.7072, 0.0246, 0.9498], ["Ge", 0.2303, 0.562, 0.9406], ["Ge", 0.6675, 0.8303, 0.904], ["O", 0.4026, 0.9597, 0.7576], ["O", 0.5177, 0.0169, 0.6181], ["O", 0.5347, 0.9935, 0.9584], ["Ge", 0.5792, 0.4533, 0.6971], ["O", 0.1227, 0.6221, 0.7562], ["Mg", 0.5988, 0.0027, 0.7521], ["N", 0.8258, 0.9446, 0.8237], ["O", 0.0565, 0.0242, 0.7878], ["O", 0.8374, 0.6554, 0.756], ["O", 0.6257, 0.9103, 0.7831], ["Mg", 0.4071, 0.9175, 0.9239], ["O", 0.8561, 0.6841, 0.9621], ["O", 0.2977, 0.3065, 0.6654], ["O", 0.3488, 0.922, 0.8633], ["O", 0.7028, 0.9297, 0.6669], ["O", 0.1967, 0.6886, 0.676], ["O", 0.3653, 0.6479, 0.9648], ["N", 0.8217, 0.1698, 0.62], ["Mg", 0.0923, 0.221, 0.7911], ["Mg", 0.0082, 0.3284, 0.6367], ["Mg", 0.4126, 0.3978, 0.7599], ["O", 0.7177, 0.7913, 0.8711], ["Mg", 0.3159, 0.8539, 0.7927], ["O", 0.1362, 0.3196, 0.9637], ["Ge", 0.9666, 0.9151, 0.8149], ["O", 0.9557, 0.6259, 0.716], ["O", 0.3053, 0.1665, 0.6175], ["O", 0.1685, 0.3308, 0.6159], ["Ge", 0.135, 0.2678, 0.6818], ["Mg", 0.8462, 0.007, 0.6386], ["O", 0.0367, 0.7995, 0.9208], ["O", 0.4614, 0.9087, 0.6771], ["Mg", 0.6968, 0.5755, 0.7918], ["O", 0.4849, 0.3819, 0.9086], ["Ge", 0.9386, 0.5558, 0.7526], ["Ge", 0.4434, 0.5136, 0.8987], ["Mg", 0.2846, 0.8946, 0.6862], ["Mg", 0.7448, 0.0663, 0.8116], ["N", 0.1246, 0.4261, 0.6816], ["Ge", 0.6676, 0.1687, 0.63], ["O", 0.7436, 0.02, 0.9144], ["O", 0.5957, 0.8508, 0.7255], ["Mg", 0.8451, 0.1673, 0.8825], ["O", 0.3438, 0.6987, 0.6194], ["O", 0.561, 0.6644, 0.9179], ["Ge", 0.8558, 0.7106, 0.7215], ["O", 0.6948, 0.6359, 0.7046], ["Mg", 0.5229, 0.6509, 0.7197], ["Mg", 0.9227, 0.8121, 0.8807], ["O", 0.0112, 0.9894, 0.9626]]}, "definitions": "The barrier for holes is the channel's valence edge less the insulator's, and that for electrons is the insulator's conduction edge less the channel's. By our own rule, the glass's valence edge passes over one filled level for every 20 anions, which in oxides usually puts it 0.2 to 0.7 eV under the highest, and with nitrogen can put it further. Its conduction edge passes over up to as many empty levels that are spread over fewer than ten atoms.", "run_times": ["r²SCAN and HSE06 on the channel's crystal (4 atoms): 11 s on 16 vCPUs (Intel Xeon).", "melt, quench and vibrations of the glass with PET-MAD, 6 runs (121 atoms): 3,193 to 3,471 s each on 4 vCPUs (AMD EPYC).", "r²SCAN relaxation of the glass in the DFT code, 6 runs (121 atoms): 292 to 993 s each on 16 vCPUs (AMD EPYC, Intel Xeon).", "levels of the glass in the DFT code, once with HSE06 and twice with dielectric-dependent PBE0, 6 runs (121 atoms): 410 to 2,894 s each on 16 vCPUs (AMD EPYC, Intel Xeon).", "melt and quench of the insulator on the channel with PET-MAD, 10 runs (303 atoms): 1,592 to 7,774 s each on 16 vCPUs (AMD EPYC).", "r²SCAN relaxation of the stack in the DFT code, 10 runs (393 atoms): 361 to 806 s each on 16 vCPUs (AMD EPYC, Intel Xeon)."]}